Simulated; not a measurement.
{"material": "amorphous Ge₁₇Sb₈Se₇₅", "family": "infrared chalcogenide glasses", "design": {"base": "Se", "second": "Ge", "second_percent": 17, "third": "Sb", "third_percent": 8, "fourth": null, "fourth_percent": 0}, "nominal_atomic_percent": {"Ge": 17.0, "Sb": 8.0, "Se": 75.0}, "method": "One cell of this glass, which learned potentials quenched from the melt and DFT then relaxed. One cell's values scatter about the glass's. The melts were cooled under a load, which was chosen to bring six trial glasses near their measured densities. So fast a quench leaves more disorder than a real glass has, and the composition may really crystallise or unmix. VASP then calculated the cells in r²SCAN+rVV10 at one k-point, without spin. A cell counts as relaxed if no force is over 0.15 eV/Å. A learned potential proposes how the ions follow a strain or a field, and directions in which it slides are pinned. That can leave one cell's modulus a fifth too high. The moduli are Voigt's averages, an upper bound. Neighbours are counted within 0.4 Å of the sum of their covalent radii but not across four-membered rings, and their means are over the atoms. The mean bond length averages each kind of bond's median. The formation energy is from the elements' crystals and molecules, whose runs had their own cutoff and k-meshes, with no correction. The electrons' responses are plain r²SCAN's. The spectrum is of independent electrons on a finer mesh, with the empty bands raised by HSE06's shift. Tauc's line is fitted where α is 100,000 to 400,000 per cm. The index is at 1550 nm, from that spectrum alone. The index leaves out the defects' absorption, below the Tauc gap or under 0.25 eV in r²SCAN. A nearly gapless cell's index can be a fifth from the others'.", "check_against_measurements": {"summary": "Against measurements on chalcogenide films and glasses, this method's mean error, and its root-mean-square error in a change, were: density 3% low and 4% (32 cases, and 1 with no value); Young's modulus 14% low and 20% (32 cases); index 7% high and 11% (18 cases); dielectric constant κ 4% high and 24% (8 cases, and 2 with no value); Tauc gap 22% low and 29% (27 cases). Over amorphous materials of all sorts, they were 1% high and 2% for 50 bond lengths, and 1% high and 13% for 53 coordination numbers. Between like materials the Tauc gap did no better than predicting no change. There were too few cases to judge dielectric constant κ. No formation energy or thermal conductivity was compared.", "properties": {"density": {"bar": "met", "least_change_taken_as_resolved": "10%"}, "Young's modulus": {"bar": "missed, with an error in a change of 20%, against a bar of 13% and 44% for predicting no change", "least_change_taken_as_resolved": "22%"}, "refractive index": {"bar": "missed, with an error in a change of 11%, against a bar of 3.5% and 22% for predicting no change", "least_change_taken_as_resolved": "13%"}, "mean bond length": {"bar": "missed, with an error in a change of 2.7% among films, against a bar of 2% and 22% for predicting no change", "least_change_taken_as_resolved": "4%"}, "mean coordination number": {"bar": "missed, with an error in a change of 13% (15% among films), against a bar of 10% and 69% for predicting no change", "least_change_taken_as_resolved": "17%"}}, "failed": {"Tauc gap, between like materials": "an error in a change of 29%, against a bar of 9% and 24% for predicting no change"}}, "atoms_in_the_cell": {"Ge": 17, "Sb": 8, "Se": 75}, "density_g_per_cm3": 4.441, "youngs_modulus_gpa": 15.347, "mean_coordination": 2.42, "mean_bond_length_angstrom": 2.429, "formation_energy_ev_per_atom": -0.121, "static_dielectric_constant": 9.756, "refractive_index": 2.643, "tauc_gap_ev": 1.564, "bulk_modulus_gpa": 10.89, "shear_modulus_gpa": 6.066, "electronic_dielectric_constant": 6.756, "hse06_gap_between_levels_at_gamma_ev": 1.833, "failures": [], "structure_from_the_learned_potential": {"cubic_cell_side_angstrom": 14.479, "positions_angstrom": {"Ge": [[1.066, 11.061, 14.43], [11.23, 3.768, 2.66], [0.575, 12.869, 8.387], [5.772, 12.214, 13.829], [7.948, 7.034, 0.661], [0.947, 6.631, 8.226], [2.4, 5.856, 11.572], [9.724, 7.926, 12.764], [4.396, 6.086, 0.431], [7.887, 13.469, 12.033], [6.68, 12.149, 8.885], [7.19, 3.888, 8.922], [5.27, 13.26, 6.348], [4.091, 9.911, 1.361], [10.741, 0.615, 4.167], [10.806, 10.852, 5.255], [13.765, 0.98, 9.43]], "Sb": [[13.601, 7.881, 12.716], [11.224, 1.373, 12.124], [10.85, 9.669, 10.198], [7.982, 3.388, 12.154], [13.039, 4.198, 9.725], [10.073, 9.827, 2.104], [5.602, 5.664, 6.18], [3.135, 10.396, 7.067]], "Se": [[0.291, 5.507, 12.572], [13.336, 11.567, 0.687], [4.373, 10.311, 13.502], [4.624, 4.555, 4.029], [5.778, 8.508, 8.531], [13.004, 7.645, 0.776], [2.733, 1.684, 5.351], [11.006, 9.941, 12.865], [7.028, 5.433, 10.677], [3.091, 3.686, 10.817], [5.119, 13.936, 8.624], [9.656, 14.401, 6.187], [14.039, 2.365, 11.341], [4.158, 7.004, 12.736], [1.405, 0.613, 8.432], [4.153, 7.684, 2.204], [12.66, 3.65, 0.727], [9.053, 4.176, 7.405], [11.926, 2.604, 4.593], [12.19, 1.437, 0.111], [12.132, 2.19, 8.257], [14.246, 12.26, 6.168], [10.595, 3.846, 11.865], [0.831, 4.301, 8.335], [2.297, 7.589, 9.921], [7.684, 1.898, 10.061], [0.386, 5.523, 2.911], [5.508, 13.8, 12.09], [13.309, 5.882, 4.624], [13.158, 13.192, 9.806], [1.071, 9.343, 5.906], [8.77, 7.862, 6.222], [6.912, 11.558, 6.613], [1.3, 9.271, 12.9], [2.062, 10.876, 2.092], [6.153, 0.247, 4.71], [2.874, 0.953, 3.113], [8.059, 5.063, 5.453], [10.113, 6.314, 14.469], [8.735, 12.942, 9.865], [3.825, 2.48, 14.409], [13.165, 7.492, 8.197], [0.761, 1.482, 2.336], [1.957, 12.846, 13.083], [12.302, 13.533, 3.159], [11.974, 9.36, 3.859], [8.019, 11.586, 13.465], [2.074, 11.316, 9.263], [9.787, 9.875, 7.138], [0.605, 7.601, 1.877], [8.886, 0.704, 13.311], [2.76, 4.399, 0.841], [7.84, 7.371, 8.318], [9.113, 0.824, 2.425], [11.246, 6.002, 3.475], [4.743, 3.357, 12.449], [13.392, 9.417, 9.564], [3.163, 12.487, 5.506], [11.945, 12.394, 6.705], [7.415, 8.316, 13.21], [6.551, 5.11, 0.816], [1.953, 7.15, 6.126], [5.991, 10.193, 10.143], [0.198, 14.362, 13.548], [14.371, 14.254, 3.847], [5.378, 13.112, 1.504], [2.566, 3.968, 4.99], [10.451, 7.128, 10.669], [5.226, 3.593, 7.646], [7.751, 1.318, 6.044], [8.096, 8.17, 2.749], [8.971, 3.163, 2.197], [12.91, 12.853, 13.242], [9.227, 11.745, 3.688], [5.914, 11.024, 2.442]]}}, "structure_relaxed_by_dft": {"cubic_cell_side_angstrom": 14.487, "positions_angstrom": {"Ge": [[1.04, 11.058, 14.414], [11.23, 3.777, 2.703], [0.637, 12.779, 8.389], [5.801, 12.246, 13.792], [7.903, 7.033, 0.632], [0.895, 6.583, 8.157], [2.375, 5.832, 11.484], [9.703, 7.991, 12.726], [4.369, 6.123, 0.319], [7.905, 13.506, 11.955], [6.626, 12.128, 8.899], [7.349, 3.911, 8.911], [5.175, 13.272, 6.37], [4.078, 9.972, 1.303], [10.694, 0.627, 4.22], [10.747, 10.868, 5.404], [13.829, 0.871, 9.531]], "Sb": [[13.643, 7.934, 12.652], [11.34, 1.36, 12.247], [10.968, 9.793, 10.171], [8.129, 3.383, 12.19], [13.085, 4.123, 9.788], [10.018, 9.785, 2.233], [5.685, 5.642, 6.119], [3.093, 10.337, 6.879]], "Se": [[0.297, 5.505, 12.556], [13.336, 11.464, 0.766], [4.381, 10.356, 13.464], [4.801, 4.569, 3.918], [5.687, 8.514, 8.642], [12.951, 7.614, 0.672], [2.761, 1.891, 5.459], [11.051, 9.945, 12.895], [7.183, 5.436, 10.683], [3.093, 3.664, 10.72], [5.074, 13.931, 8.658], [9.624, 14.362, 6.245], [14.113, 2.316, 11.423], [4.2, 6.944, 12.589], [1.412, 0.54, 8.42], [4.108, 7.72, 2.089], [12.78, 3.603, 0.871], [9.193, 4.194, 7.376], [11.797, 2.644, 4.697], [12.155, 1.413, 0.271], [12.13, 2.049, 8.414], [14.261, 12.24, 6.162], [10.742, 3.85, 11.992], [0.806, 4.237, 8.286], [2.201, 7.596, 9.86], [7.904, 1.928, 10.055], [0.328, 5.526, 2.848], [5.53, 13.864, 12.068], [13.306, 5.946, 4.602], [13.325, 13.06, 9.94], [0.886, 9.364, 5.933], [8.774, 7.883, 6.255], [6.72, 11.466, 6.633], [1.422, 9.142, 13.075], [2.095, 11.019, 2.056], [6.149, 0.247, 4.77], [2.878, 1.037, 3.251], [8.225, 5.177, 5.459], [10.049, 6.307, 14.38], [8.725, 12.967, 9.772], [3.86, 2.516, 14.347], [13.13, 7.463, 8.129], [0.81, 1.624, 2.405], [1.747, 12.825, 12.968], [12.29, 13.599, 3.191], [11.847, 9.287, 4.046], [8.048, 11.604, 13.379], [2.213, 11.239, 9.175], [9.639, 9.969, 7.291], [0.565, 7.557, 1.745], [8.917, 0.705, 13.279], [2.756, 4.416, 0.741], [7.73, 7.364, 8.322], [9.018, 0.825, 2.523], [11.226, 6.041, 3.474], [4.754, 3.346, 12.339], [13.466, 9.432, 9.393], [3.074, 12.55, 5.472], [11.986, 12.375, 6.811], [7.396, 8.382, 13.224], [6.508, 5.113, 0.721], [1.821, 7.156, 6.027], [6.098, 10.17, 10.236], [0.064, 14.337, 13.691], [14.348, 14.374, 3.883], [5.455, 13.143, 1.475], [2.724, 4.166, 4.96], [10.42, 7.267, 10.585], [5.414, 3.556, 7.608], [7.722, 1.284, 6.16], [8.066, 8.052, 2.782], [9.018, 3.147, 2.08], [12.728, 12.866, 13.459], [9.197, 11.742, 3.789], [5.928, 11.037, 2.407]]}}, "run_times": ["melt and quench on a learned NEP in LAMMPS, and an anneal on PET-MAD-S 1.6, 6 runs (100 atoms): 1,163 to 1,284 s each on 4 vCPUs (AMD EPYC).", "r²SCAN+rVV10 relaxation in VASP, 6 runs (100 atoms): 815 to 2,652 s each on 16 vCPUs (AMD EPYC, Intel Xeon).", "r²SCAN response to a field in VASP, 2 runs (100 atoms): 1,518 to 2,499 s each on 16 vCPUs (AMD EPYC).", "r²SCAN+rVV10 force constants in VASP, 2 runs (100 atoms): 665 to 1,122 s each on 16 vCPUs (AMD EPYC).", "r²SCAN+rVV10 elastic constants in VASP, 6 runs (100 atoms): 716 to 1,911 s each on 16 vCPUs (AMD EPYC, Intel Xeon).", "HSE06 levels in VASP, 4 runs (100 atoms): 217 to 2,929 s each on 16 vCPUs (AMD EPYC, Intel Xeon).", "r²SCAN optical spectrum in VASP, 4 runs (100 atoms): 513 to 857 s each on 16 vCPUs (AMD EPYC).", "r²SCAN response to a field in VASP, with no result, 2 runs: 154 to 469 s each on 16 vCPUs (AMD EPYC, Intel Xeon)."]}